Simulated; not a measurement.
{"material": "amorphous SiO₂/largely crystalline HfO₂ with an oxide layer of 50% Sc and 50% Tc", "family": "dipole layers between amorphous silica and largely crystalline hafnia", "design": {"dopant": "Sc", "codopant": "Tc", "share": 50}, "added_cations_1e14_per_cm2": {"Sc": 3.63, "Tc": 3.63}, "method": "Learned potentials made this structure. NEP89 quenched the two films, and PET-MAD relaxed them, and then, with every mass set to 25 u, melted the middle of the stack at 5000 K, held it at 3200 K for 4.5 ps, cooled it to 1400 K in 9 ps and then to 100 K, and relaxed it. r²SCAN at 500 eV (PAW, Γ point, dipole correction) then relaxed it for up to 12 steps, towards 0.12 eV/Å. Atoms tagged 0 stayed where the potentials put them, and those tagged 2 moved as one body. The undoped stacks' and crystalline oxides' values were calculated beforehand in the DFT code, with the same PAW files. A threshold shift is the vacuum step of a blank, which is the same stack with a layer of HfO₂, less this stack's. In trials with Tc alone, no chain of bonds joined the silica to the hafnia in 8 of 11 cells. The shift of such a cell is that of two separate faces with the oxide between them, and not of a bonded gate stack.", "check_against_measurements": "This method missed its check: for six elements, differences between mean shifts were 0.32 V off, where 0.25 was allowed and predicting no change gives 0.44. That supports a large change's direction, and not its size. The other quantities are unchecked. Measured with Sc alone, in other stacks: −0.05 V for a whole film of its oxide, with fixed charge taken out (Adachi et al., ECS Transactions 11(4), 157, 2007). No measured shift was compared for Tc.", "limits": "There is no silicon channel, gate metal or fixed charge, and the layer was put at the interface by hand. The potentials have no explicit long-range electrostatics. PET-MAD's energies favour large dipoles more than r²SCAN's do, so it probably exaggerates differences between layers. The slab's free faces can set its gap. The melt's height is fixed by an assumed volume for each oxide, which the added thickness mostly repeats.", "note": "This is one small glass. Its step scatters from glass to glass by 0.6 to 1.2 V, depending on the layer, so only the mean of many is a prediction. A state's shares are as the DFT code divides it among the atoms, and another division would give other shares.", "zero_of_the_shifts": "The blank only adds HfO₂ to HfO₂, which should shift nothing, yet its vacuum step lies 0.26 ± 0.05 V from that of the stack with no layer, for an unknown cause. So the zero of these shifts is unsure by about that much, and those from the blank were mostly more negative than the measured ones. This layer's mean shift is negative from the blank and positive from the stack with no layer, so the calculation doesn't show which way it moves a threshold.", "threshold_shift_of_all_cells_V": {"mean": -0.241, "standard_error": 0.084, "cells": 105, "mean_from_the_stack_with_no_layer": 0.039}, "r2SCAN": {"vacuum_step_hafnia_less_silica_eV": -1.159, "slab_gap_eV": 1.01, "highest_filled_state_shares": {"Si": 0.0, "O": 0.96, "Hf": 0.04, "Tc": 0.0, "Sc": 0.0}, "lowest_empty_state_shares": {"Si": 0.01, "O": 0.49, "Hf": 0.02, "Tc": 0.49, "Sc": 0.0}, "threshold_shift_V": -0.774, "largest_force_left_eV_per_angstrom": 0.412, "dopants": {"Sc": {"effective_coordination_number": 4.8, "oxygen_bond_angstrom": 2.048, "share_of_its_oxygens_on_Si": 0.0, "share_of_its_oxygens_on_Hf": 0.94}, "Tc": {"effective_coordination_number": 3.87, "oxygen_bond_angstrom": 1.719, "share_of_its_oxygens_on_Si": 0.12, "share_of_its_oxygens_on_Hf": 0.31}}, "Si_O_Si_bridges": 46, "oxygens_on_one_Si": 4, "O_O_bonds": 0}, "structure_from_the_learned_potentials": {"cell_angstrom": [10.5, 10.5, 31.0], "elements": "Si O O O O Si Si O O O Si O Si O O Si Si O Si Si O O O O O O O Si O O Si O O O O O O O Si O Si Si O O Si O Si O O O O Si O O O O Si O O O Si O O Si O O Si O O Si Si Si O Hf Hf O O O O O O O O Hf O Hf O O O O O Hf O Hf O Hf O O O O O Hf Hf O O Hf Hf O O O O O Hf Hf O O O O Hf Hf O O O O Hf Hf O O O O Hf Hf O O Hf Hf O Hf Hf O O O Hf O O O Tc O O O O Sc Tc O O O Sc O O O Tc O O O O Sc O Tc Sc O O O", "tags": "0000010110110111001010101011001011000011011001010110110111100001101001002212221211111122212121211221211122121112221111221221121112222221122122111111111111111111111111111111", "positions_angstrom": [[2.89, 8.423, 6.019], [7.888, 6.806, 6.367], [8.286, 2.009, 7.345], [9.665, 8.575, 5.871], [4.387, 8.602, 5.444], [8.962, 2.798, 11.759], [6.776, 9.222, 8.9], [4.158, 3.5, 9.913], [0.723, 4.952, 13.331], [8.072, 8.752, 8.036], [0.055, 9.347, 12.324], [0.101, 5.505, 10.772], [1.938, 3.24, 7.086], [7.285, 0.058, 9.683], [8.647, 9.032, 15.905], [9.095, 5.327, 10.148], [1.843, 8.073, 8.56], [3.144, 2.26, 6.606], [8.173, 7.154, 12.322], [1.388, 6.0, 6.561], [5.97, 2.042, 10.774], [4.971, 0.527, 5.854], [1.495, 8.666, 12.569], [1.742, 9.541, 5.662], [8.549, 3.848, 10.577], [8.966, 5.626, 8.555], [8.174, 6.426, 10.884], [8.621, 4.713, 14.267], [0.643, 9.047, 8.019], [0.4, 2.81, 6.782], [0.513, 1.194, 10.325], [2.182, 4.626, 6.323], [4.132, 8.322, 11.884], [8.907, 3.537, 13.179], [7.006, 9.18, 5.609], [5.868, 2.868, 6.298], [1.496, 6.551, 8.092], [10.315, 5.756, 6.263], [2.592, 7.924, 11.622], [6.101, 8.297, 10.054], [8.16, 8.385, 6.442], [6.869, 0.763, 11.09], [8.144, 1.393, 11.848], [10.125, 0.452, 6.391], [8.85, 5.644, 6.932], [2.118, 1.51, 10.235], [0.329, 9.528, 6.481], [2.168, 8.272, 10.097], [4.987, 1.571, 8.357], [10.444, 2.316, 11.345], [2.403, 6.352, 11.854], [9.874, 1.693, 7.363], [0.157, 10.265, 11.008], [6.049, 10.164, 11.941], [2.157, 7.042, 5.584], [6.68, 7.734, 12.555], [5.698, 8.61, 11.612], [2.103, 3.876, 11.349], [9.309, 8.329, 12.255], [5.635, 9.435, 7.774], [4.702, 1.822, 6.765], [6.578, 3.609, 8.66], [3.113, 8.473, 7.636], [1.304, 5.173, 11.83], [0.198, 0.376, 16.412], [1.97, 3.516, 8.671], [2.615, 3.07, 10.073], [10.328, 1.296, 8.848], [8.047, 4.34, 6.468], [5.458, 2.709, 9.423], [7.188, 3.207, 7.19], [5.518, 9.542, 6.16], [3.534, 2.078, 23.729], [0.033, 0.607, 25.122], [4.28, 5.231, 19.105], [7.029, 2.077, 23.733], [5.278, 4.565, 25.499], [5.284, 7.006, 25.549], [5.337, 8.14, 21.876], [5.285, 9.814, 25.495], [3.208, 5.948, 20.554], [3.571, 1.629, 15.787], [4.57, 4.415, 17.255], [10.433, 1.254, 18.938], [6.142, 2.429, 17.306], [9.086, 7.075, 20.282], [0.03, 4.605, 23.542], [0.028, 7.329, 23.736], [0.039, 9.856, 23.537], [7.171, 2.425, 20.134], [1.786, 9.811, 25.493], [5.833, 8.86, 20.086], [3.531, 4.606, 23.543], [7.66, 7.925, 17.485], [0.031, 2.08, 23.735], [6.959, 4.107, 21.226], [1.694, 8.436, 21.934], [3.532, 7.326, 23.739], [8.779, 4.565, 25.497], [6.658, 0.041, 20.552], [7.036, 7.324, 23.73], [3.382, 2.604, 21.282], [6.747, 1.052, 18.581], [2.586, 9.181, 17.301], [1.786, 1.753, 25.545], [3.534, 0.607, 25.12], [6.66, 4.402, 16.875], [8.778, 7.009, 25.556], [10.392, 3.308, 19.421], [9.204, 8.532, 21.597], [8.742, 3.104, 21.955], [3.538, 9.851, 23.538], [7.032, 5.859, 25.126], [8.78, 3.195, 24.024], [6.082, 5.074, 19.763], [3.848, 8.788, 19.828], [7.274, 7.547, 19.544], [4.576, 0.854, 18.709], [7.03, 0.609, 25.124], [8.781, 8.445, 24.021], [1.646, 3.372, 21.859], [1.779, 4.561, 25.497], [8.786, 9.818, 25.489], [0.192, 5.76, 19.97], [10.378, 4.208, 21.246], [1.781, 8.442, 24.021], [6.512, 9.496, 18.082], [1.067, 3.976, 16.807], [3.567, 3.382, 19.491], [5.279, 1.758, 25.552], [5.281, 3.197, 24.024], [5.284, 8.443, 24.022], [1.775, 7.004, 25.551], [7.032, 9.855, 23.541], [0.027, 5.857, 25.127], [2.798, 10.442, 19.159], [3.177, 7.307, 15.354], [1.782, 3.195, 24.022], [3.529, 5.857, 25.129], [9.692, 0.9, 20.85], [8.78, 1.758, 25.551], [7.033, 4.602, 23.542], [10.219, 5.02, 18.014], [8.541, 5.475, 21.274], [0.786, 9.933, 19.464], [9.83, 4.839, 15.392], [9.472, 10.474, 15.328], [10.23, 10.224, 13.702], [0.941, 2.43, 14.516], [2.747, 0.812, 20.977], [8.408, 4.401, 17.854], [3.399, 7.6, 21.482], [4.427, 0.852, 14.423], [5.256, 3.178, 21.92], [5.622, 1.898, 13.84], [8.389, 1.228, 15.191], [0.301, 9.768, 21.446], [9.373, 7.031, 18.176], [4.278, 7.03, 17.925], [7.272, 4.312, 15.037], [2.885, 7.507, 16.987], [1.549, 6.517, 17.461], [2.754, 4.424, 14.842], [6.692, 6.461, 16.821], [5.146, 9.905, 14.962], [7.895, 1.138, 21.607], [8.498, 6.15, 13.526], [1.136, 4.021, 14.98], [3.926, 2.439, 17.577], [1.902, 1.508, 18.254], [8.693, 0.876, 18.11], [3.292, 0.536, 13.204]]}, "structure_after_r2SCAN": {"cell_angstrom": [10.5, 10.5, 31.0], "elements": "Si O O O O Si Si O O O Si O Si O O Si Si O Si Si O O O O O O O Si O O Si O O O O O O O Si O Si Si O O Si O Si O O O O Si O O O O Si O O O Si O O Si O O Si O O Si Si Si O Hf Hf O O O O O O O O Hf O Hf O O O O O Hf O Hf O Hf O O O O O Hf Hf O O Hf Hf O O O O O Hf Hf O O O O Hf Hf O O O O Hf Hf O O O O Hf Hf O O Hf Hf O Hf Hf O O O Hf O O O Tc O O O O Sc Tc O O O Sc O O O Tc O O O O Sc O Tc Sc O O O", "tags": "0000010110110111001010101011001011000011011001010110110111100001101001002212221211111122212121211221211122121112221111221221121112222221122122111111111111111111111111111111", "positions_angstrom": [[2.89, 8.423, 6.019], [7.888, 6.806, 6.367], [8.286, 2.009, 7.345], [9.665, 8.575, 5.871], [4.387, 8.602, 5.444], [9.048, 2.765, 11.679], [6.776, 9.222, 8.9], [4.167, 3.508, 9.912], [0.786, 5.139, 13.26], [8.072, 8.752, 8.036], [0.09, 9.313, 12.288], [0.153, 5.517, 10.693], [1.938, 3.24, 7.086], [7.285, 0.069, 9.656], [8.651, 9.097, 15.635], [9.135, 5.284, 10.123], [1.843, 8.073, 8.56], [3.144, 2.26, 6.606], [8.227, 7.115, 12.338], [1.388, 6.0, 6.561], [5.972, 2.032, 10.768], [4.971, 0.527, 5.854], [1.528, 8.621, 12.564], [1.742, 9.541, 5.662], [8.67, 3.76, 10.448], [8.966, 5.626, 8.555], [8.196, 6.287, 10.959], [8.708, 4.686, 14.194], [0.643, 9.047, 8.019], [0.4, 2.81, 6.782], [0.565, 1.139, 10.29], [2.182, 4.626, 6.323], [4.189, 8.327, 11.863], [9.054, 3.61, 13.036], [7.006, 9.18, 5.609], [5.868, 2.868, 6.298], [1.496, 6.551, 8.092], [10.315, 5.756, 6.263], [2.651, 7.939, 11.59], [6.153, 8.273, 10.056], [8.16, 8.385, 6.442], [6.898, 0.768, 11.068], [8.179, 1.401, 11.81], [10.125, 0.452, 6.391], [8.85, 5.644, 6.932], [2.164, 1.476, 10.177], [0.329, 9.528, 6.481], [2.194, 8.313, 10.084], [4.987, 1.571, 8.357], [10.524, 2.231, 11.349], [2.502, 6.347, 11.714], [9.874, 1.693, 7.363], [0.211, 10.202, 10.952], [6.132, 10.14, 11.934], [2.157, 7.042, 5.584], [6.736, 7.705, 12.555], [5.759, 8.587, 11.613], [2.1, 3.847, 11.34], [9.356, 8.283, 12.181], [5.635, 9.435, 7.774], [4.702, 1.822, 6.765], [6.578, 3.609, 8.66], [3.113, 8.473, 7.636], [1.367, 5.212, 11.727], [0.343, 0.572, 16.118], [1.97, 3.516, 8.671], [2.63, 3.046, 10.057], [10.328, 1.296, 8.848], [8.047, 4.34, 6.468], [5.461, 2.705, 9.421], [7.188, 3.207, 7.19], [5.518, 9.542, 6.16], [3.636, 1.994, 23.202], [0.135, 0.524, 24.595], [4.184, 5.098, 18.644], [7.132, 1.994, 23.206], [5.381, 4.481, 24.972], [5.387, 6.923, 25.022], [5.418, 8.043, 21.385], [5.388, 9.731, 24.968], [3.27, 5.786, 20.195], [3.505, 1.588, 15.348], [4.498, 4.24, 16.812], [10.528, 1.098, 18.368], [6.142, 2.297, 16.874], [9.194, 6.952, 19.78], [0.133, 4.522, 23.015], [0.13, 7.245, 23.209], [0.141, 9.773, 23.01], [7.286, 2.297, 19.581], [1.888, 9.728, 24.966], [5.932, 8.754, 19.623], [3.633, 4.523, 23.016], [7.653, 7.794, 17.046], [0.134, 1.997, 23.208], [7.032, 3.992, 20.618], [1.789, 8.347, 21.402], [3.634, 7.243, 23.212], [8.882, 4.482, 24.97], [6.728, -0.046, 20.077], [7.138, 7.241, 23.203], [3.477, 2.376, 20.832], [6.773, 0.914, 18.1], [2.607, 9.175, 16.702], [1.888, 1.67, 25.018], [3.636, 0.524, 24.593], [6.583, 4.315, 16.636], [8.88, 6.926, 25.03], [10.448, 3.144, 18.866], [9.304, 8.414, 21.096], [8.828, 2.993, 21.413], [3.64, 9.768, 23.011], [7.134, 5.775, 24.599], [8.882, 3.112, 23.497], [6.072, 4.881, 19.104], [3.969, 8.564, 19.255], [7.36, 7.439, 19.1], [4.644, 0.699, 18.289], [7.133, 0.526, 24.597], [8.883, 8.361, 23.494], [1.735, 3.195, 21.326], [1.881, 4.478, 24.97], [8.888, 9.734, 24.962], [0.282, 5.624, 19.428], [10.481, 4.047, 20.686], [1.883, 8.359, 23.494], [6.538, 9.365, 17.627], [1.424, 4.056, 16.551], [3.587, 3.24, 19.076], [5.382, 1.675, 25.025], [5.383, 3.114, 23.497], [5.387, 8.36, 23.496], [1.878, 6.92, 25.024], [7.134, 9.771, 23.014], [0.129, 5.774, 24.6], [2.878, 10.225, 18.672], [3.422, 7.47, 14.637], [1.885, 3.112, 23.495], [3.631, 5.773, 24.602], [9.747, 0.77, 20.273], [8.882, 1.674, 25.024], [7.135, 4.519, 23.015], [10.155, 4.892, 17.475], [8.61, 5.342, 20.704], [0.851, 9.78, 18.925], [9.908, 4.692, 15.34], [9.445, 10.612, 15.245], [10.212, 10.212, 13.633], [1.135, 2.552, 14.235], [2.811, 0.592, 20.492], [8.36, 4.272, 17.571], [3.489, 7.489, 20.998], [4.481, 0.849, 14.063], [5.374, 3.043, 21.378], [5.695, 1.94, 13.621], [8.428, 1.369, 14.892], [0.392, 9.674, 20.934], [9.392, 6.888, 17.67], [3.737, 6.713, 17.329], [7.323, 4.244, 14.844], [2.749, 7.533, 16.161], [1.227, 6.742, 16.14], [2.998, 4.453, 14.448], [6.553, 6.385, 16.498], [5.171, 9.917, 14.67], [7.985, 1.034, 21.118], [8.605, 6.194, 13.599], [1.393, 4.112, 14.745], [3.915, 2.298, 17.186], [2.024, 1.38, 17.851], [8.744, 0.625, 17.455], [3.451, 0.536, 12.753]]}, "run_times": ["melt and quench of 2 cells with the learned potential PET-MAD, 64 runs (172 atoms): 2,296 to 7,483 s each on 4 vCPUs (AMD EPYC, Intel Xeon).", "r²SCAN relaxation, 128 runs (172 atoms): 174 to 1,281 s each on 16 vCPUs (AMD EPYC, Intel Xeon).", "HSE06 single point, 4 runs (172 atoms): 741 to 2,002 s each on 16 vCPUs (AMD EPYC, Intel Xeon)."]}